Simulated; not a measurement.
{"formula": "AsN2H6", "space_group": "P-1", "property": "refractive index and optical absorption", "method": {"name": "r²SCAN+rVV10 by independent particles, moved to HSE06's gap, without excitons, local fields, phonons or spin–orbit coupling", "program": "dft", "known_error": "In our tests on 54 crystals with direct gaps over 1.2 eV, it missed the refractive index measured below the gap by 3% on average, while Abbe numbers were about a quarter too high, and absorption near the edge was often only half the measured."}, "notes": ["Local fields would lower the index and the absorption most for light polarised perpendicular to its chains.", "Coordinates of k are in the reciprocal axes of the conventional cell."], "caution": "Some of these results are doubtful; see the notes after them.", "structure": {"cell": {"a": 3.409, "b": 5.69, "c": 9.9, "alpha": 78.1, "beta": 86.8, "gamma": 89.9}, "sites": [["As", "2i", 0.2454, 0.1414, 0.4729], ["N", "2i", 0.3001, 0.3845, 0.8016], ["N", "2i", 0.6581, 0.8495, 0.8703], ["H", "2i", 0.0051, 0.3699, 0.8244], ["H", "2i", 0.0501, 0.1496, 0.1575], ["H", "2i", 0.5694, 1.0241, 0.8494], ["H", "2i", 0.3877, 0.5499, 0.8155], ["H", "2i", 0.3357, 0.3897, 0.6984], ["H", "2i", 0.6357, 0.7938, -0.0248]], "relaxed_in": "r²SCAN+rVV10", "starting_structure": "a calculated one from the Alexandria database"}, "values": {"refractive_index_at_long_wavelengths": 3.09, "electronic_permittivity": 12.5, "refractive_index_at_589_nm": 1.6, "refractive_index_at_589_nm_by_polarisation": {"nearly perpendicular to the bc plane": 0.79, "at 13° from c": 1.85, "at 26° from b": 2.14}, "birefringence_at_long_wavelengths": 3.808, "birefringence_at_589_nm": 1.349, "abbe_number": null, "onset_of_direct_absorption_at_1_per_μm_eV": 0.61, "onset_above_band_gap_eV": 0.01, "onset_of_direct_absorption_at_10_per_μm_eV": 0.63, "direct_absorption_at_589_nm_per_μm": 4.8, "efficiency_of_an_ideal_solar_cell_0.5_μm_thick_by_direct_absorption_percent": 18.6}, "ground_state": {"method": "r²SCAN+rVV10", "program": "dft", "energy_above_hull_meV_per_atom": 63, "magnetic_order": "none"}, "notes_on_the_results": {"notes": ["Every transition is moved up by 0.25 eV, which makes the least direct gap 0.61 eV, as in HSE06. That is also its band gap, to within 0.02 eV.", "The transition across r²SCAN+rVV10's least direct gap, at the zone-boundary point k = (0.5, 0.5, 0.5), is allowed: its Kane energy 2|p|²/m is 1.98 eV, as a mean over polarisations.", "Some polarisation reaches 1 per μm at 0.61 eV, and at 2.63 eV all of them do, a spread of 2.02 eV. The first polarisation lies at 4° from a and the last at 22° from a, 26° apart.", "Up to 8 eV, the mean ε₂, smoothed by 0.1 eV, has 5 peaks, of which the lowest in energy and the most prominent are 30 at 0.7 eV, 1.2 at 3.7 eV, 5.8 at 4.8 eV and 3.7 at 7.2 eV.", "Light of 589 nm lies above the direct gap, so the index there is the real part of a complex one, which we haven't tested and which can change fast with the wavelength. The mean index rises by 0.4367 from 656 to 486 nm, for an Abbe number of 1.4, which doesn't count, since the crystal absorbs at or near those wavelengths.", "The mean indices, the absorption, its onsets and the efficiency are from n and k averaged over the three principal polarisations, whose permittivities are the eigenvalues of the complex tensor. The electronic permittivity is the mean of those eigenvalues in the static limit, and so needn't be the mean index squared. At 589 nm the three polarisations have indices of 0.82, 1.86 and 2.12, and coefficients 4πk/λ of 8.2, 3.8 and 2.3 per μm. The principal polarisations aren't all linear here, so their indices differ from those of linear ones, which give the birefringence. The onsets that are given for single polarisations are for linear ones, which needn't be these. Where the polarisations differ much, a real film or powder can be far from their mean, depending on its grains' size and orientation.", "Sunlight (AM1.5G) offers 62.3 mA/cm² above the band gap of 0.60 eV, of which a film 500 nm thick on a mirror, with no reflection at its front, absorbs 61.5. With only the radiative loss of a perfect absorber with that gap, a film's efficiency would be 18.6%.", "The onsets share the error of HSE06's gap. In our tests on 27 semiconductors to which it gave under 1 eV, HSE06 missed the measured gap by 0.2 eV on average.", "The remaining notes are on the crystal's structure and ground state.", "The crystal's relaxation moved far from the starting structure.", "In r²SCAN+rVV10, a gap as narrow as this crystal's is often half the real one, or less."]}, "run_times": {"this_property": ["HSE06 single point with band energies (18 atoms, 96 k-points, bands at 3 k-points): 22 s on 16 vCPUs (Intel Xeon).", "r²SCAN+rVV10 single point with independent-particle optics (18 atoms, 180 k-points, 90-point k-mesh for the optics, 77 bands, k·p interpolation between the k-points): 29 s on 16 vCPUs (Intel Xeon).", "r²SCAN+rVV10 single point with independent-particle optics (18 atoms, 180 k-points, 1 k-point for the optics, 21 empty bands): 16 s on 16 vCPUs (Intel Xeon).", "Together these used 18 vCPU-minutes."]}}